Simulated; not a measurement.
{"formula": "Ba7H12I2", "space_group": "P-6", "property": "relaxed structure and formation energy", "method": {"name": "r²SCAN", "program": "dft", "known_error": "On compounds other than oxides and halides in our tests, it missed measured formation enthalpies by 0.06 eV per atom and volumes by 1.6% on average. Its competing phases and elements may have used any of our builds. Put on one zero, their energies agreed within 0.13 meV per atom in nine of ten, but about one magnetic run in fifty ended in another state."}, "notes": ["A learned potential took the relaxation's first steps, and DFT finished it. No distortion of lower symmetry was looked for, except any that an order of spins or orbitals brings, so the crystal may be unstable against one.", "The values with spin–orbit coupling rest on a further run, with no atom moved. All the others leave it out.", "The hull is built from a list of measured and predicted phases of these elements, in the same method. Most of those were relaxed by a learned potential and then loosely by DFT, which in a few left the potential's cell as it was.", "The formation energy leaves out zero-point energy, which matters with so much hydrogen.", "A label such as Ba1 counts that element's sites, in the structure's order.", "The formation energy is relative to bcc Ba, H₂ molecules and solid I₂.", "Our list of phases has no other structure of this formula, so none was compared.", "The gap in r²SCAN is typically 20 to 30% too narrow, by our tests."], "structure": {"cell": {"a": 10.816, "c": 4.413}, "sites": [["Ba", "1a", 0, 0, 0], ["Ba", "3j", 0.4015, 0.0897, 0], ["Ba", "3k", 0.0998, 0.7149, 0.5], ["H", "3j", 0.1278, 0.2731, 0], ["H", "3j", 0.4237, 0.3582, 0], ["H", "3k", 0.0538, 0.441, 0.5], ["H", "3k", 0.2096, 0.0958, 0.5], ["I", "1c", "1/3", "2/3", 0], ["I", "1f", "2/3", "1/3", 0.5]], "relaxed_in": "r²SCAN", "before_relaxation": {"source": "a calculated one from the Alexandria database", "space_group": "P-6", "cell": {"a": 10.816, "c": 4.408}, "sites": [["Ba", "1a", 0, 0, 0], ["Ba", "3j", 0.4017, 0.0901, 0], ["Ba", "3k", 0.0998, 0.7147, 0.5], ["H", "3j", 0.1283, 0.2733, 0], ["H", "3j", 0.4242, 0.3579, 0], ["H", "3k", 0.0545, 0.4411, 0.5], ["H", "3k", 0.2096, 0.0963, 0.5], ["I", "1c", "1/3", "2/3", 0], ["I", "1f", "2/3", "1/3", 0.5]]}}, "values": {"formation_energy_eV_per_atom": -0.872, "energy_above_hull_meV_per_atom": 5, "cohesive_energy_eV_per_atom": 3.01, "band_gap_eV": 3.56, "gap_is_direct": false, "least_direct_gap_eV": 3.64, "density_g_per_cm3": 4.56, "volume_Å3_per_atom": 21.29, "magnetic_order": "none", "formation_energy_with_spin_orbit_eV_per_atom": -0.87, "band_gap_with_spin_orbit_eV": 3.46, "least_direct_gap_with_spin_orbit_eV": 3.59, "dimensions_of_bonding": 3, "is_polar": false, "nearest_neighbours_Å": {"Ba–H": 2.56, "Ba–I": 3.53, "H–I": 3.55}, "neighbours": {"Ba1": "9 H (3 at 2.56 and 6 at 2.96 Å)", "Ba2": "7 H at 2.59 to 3.05 Å and 2 I at 3.53 Å (I–Ba–I 77°) [1 more I at 4.26 Å]", "Ba3": "7 H at 2.68 to 2.85 Å and 2 I at 3.58 Å (I–Ba–I 76°) [1 more I at 4.43 Å]", "H1": "4 Ba (1 at 2.56, 1 at 2.59 and 2 at 2.68 Å)", "H2": "4 Ba (1 at 2.74, 2 at 2.76 and 1 at 2.79 Å)", "H3": "4 Ba (2 at 2.66, 1 at 2.75 and 1 at 2.85 Å)", "H4": "5 Ba (1 at 2.81, 2 at 2.96 and 2 at 3.05 Å)", "I1": "6 H at 3.55 Å and 6 Ba at 3.58 Å", "I2": "6 Ba at 3.53 Å"}, "shortest_distances_of_other_pairs_Å": {"Ba–Ba": 3.95}, "lowest_mixture_of_other_formulas": [{"formula": "Ba2H3I", "space_group": "P-3m1", "share_of_atoms": 0.571, "formation_energy_eV_per_atom": -1.057, "structure_is_from": "the Materials Project"}, {"formula": "BaH2", "space_group": "Pnma", "share_of_atoms": 0.429, "formation_energy_eV_per_atom": -0.637, "structure_is_from": "the Materials Project"}], "energy_above_that_mixture_meV_per_atom": 5}, "notes_on_the_results": {"notes": ["Through its 9 H, Ba1 shares faces with 5 Ba, edges with 6 Ba, and corners with 6 Ba. Through its 7 H and 2 I, Ba2 shares faces with 5 Ba, edges with 6 Ba, and corners with 6 Ba. Through its 7 H and 2 I, Ba3 shares faces with 4 Ba, edges with 8 Ba, and corners with 4 Ba.", "The relaxed crystal is itself among the listed phases, one from Alexandria.", "No moments survive from a start with parallel spins.", "The band gap is indirect, from Γ to a point near k = (0.31, 0.31, 0.31). The least direct gap lies at M. Here k is in the reciprocal axes of the conventional cell."]}, "run_times": {"relaxation_and_ground_state": ["The learned potential PET-MAD, first guess at the structure, which DFT may not use (21 atoms): 13 s on 4 vCPUs (AMD EPYC).", "r²SCAN single point, 2 runs (21 atoms): 13 s (20 k-points) and 33 s (54 k-points, spin-polarised) on 4 vCPUs (Intel Xeon).", "r²SCAN single point (21 atoms, 144 k-points): 17 s on 16 vCPUs (Intel Xeon).", "r²SCAN relaxation (21 atoms, 54 k-points, 4 steps): 16 s on 16 vCPUs (Intel Xeon).", "r²SCAN single point with band energies, 3 runs (21 atoms, 45 k-points): from 14 s (bands at 32 k-points) to 22 s (bands at 37 k-points) on 16 vCPUs (Intel Xeon), summing to 53 s.", "r²SCAN+SOC single point with band energies (21 atoms, 20 k-points, bands at 10 k-points): 16 s on 16 vCPUs (Intel Xeon).", "Together these used 31 vCPU-minutes."]}}